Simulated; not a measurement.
{"formula": "Sc4RuPd3", "space_group": "P4/mmm", "property": "orbital make-up of the electronic states", "method": {"name": "r²SCAN, with Löwdin's projections of the states", "program": "our DFT code", "known_error": "In our tests on 61 crystals, our DFT code and VASP agreed within 0.05 eV on a centre and 1 point on a share nine times in ten, but another choice of orbitals often changes a share by 10 to 60% of itself, and typically moves a centre by 0.1 eV, or by 0.3 for an early metal's d and 0.7 for a metal's p."}, "notes": ["Our DFT code projects the states on free atoms' orbitals, made orthogonal by Löwdin's method, and our own script averages over energy, so counts and shares are approximate.", "A shell's centre is the mean energy of the middle 80% of its filled states, over all its element's atoms, and its marks are the means around their 10% and 90% points. Its count includes its share of the bonds, so a formally empty shell has one too.", "Energies are from the Fermi level, and states are counted down to −12 eV, or −17 for Sc 3d. A shell may have gaps between its marks, so its centre is a mean and needn't be a level. Weight in a distant band can pull a mark far out, and the centre too.", "Densities of states are of both spins, and are converged to about 5%, except beside narrow peaks and in dips. Those at the Fermi level are averaged over about 0.1 eV, so beside a steep edge they take in its tail.", "The rest of the states lies in shells that aren't named, such as most elements' outer s, or in no orbital, as between the atoms. Most metals' empty p shells aren't projected on, so their neighbours' counts and shares take in part of that weight.", "The d shell of Sc is wide enough to take in part of the neighbours' states, so its weight in the filled states and at the Fermi level can be too high."], "values": {"filled_shells": {"Sc 3d": {"electrons_per_atom": 1.8, "centre_eV": -2.36, "lower_mark_eV": -4.4, "upper_mark_eV": -0.4}, "Ru 4d": {"electrons_per_atom": 7.6, "centre_eV": -2.1, "lower_mark_eV": -3.4, "upper_mark_eV": -1.2}, "Pd 4d": {"electrons_per_atom": 9.3, "centre_eV": -3.69, "lower_mark_eV": -4.6, "upper_mark_eV": -2.5}}, "states_at_the_fermi_level_per_eV_per_atom": 0.46, "mean_states_per_eV_per_atom_in_ranges_from_the_fermi_level": {"−1.5 to 0 eV": 0.58, "−0.3 to 0 eV": 0.49, "0 to 0.3 eV": 0.52, "0 to 1.5 eV": 0.9}, "shares_at_the_fermi_level_percent": {"Sc 3d": 50, "Pd 4d": 14, "Ru 4d": 5, "the rest": 31}, "states_at_the_fermi_level_per_eV_per_atom_of_its_element": {"Sc 3d": 0.47, "Ru 4d": 0.18, "Pd 4d": 0.17}}, "structure": {"cell": {"a": 3.256, "c": 13.159}, "sites": [["Sc", "2g", 0, 0, 0.1164], ["Sc", "2g", 0, 0, 0.3732], ["Ru", "1c", 0.5, 0.5, 0], ["Pd", "1d", 0.5, 0.5, 0.5], ["Pd", "2h", 0.5, 0.5, 0.2484]], "relaxed_in": "r²SCAN", "starting_structure": "a calculated one from the Alexandria database"}, "ground_state": {"method": "r²SCAN", "program": "our DFT code", "energy_above_hull_meV_per_atom": 6, "magnetic_order": "none"}, "notes_on_the_results": {"notes": ["Within 1.5 eV of the Fermi level the density of states, per eV and atom and averaged over about 0.1 eV, is highest (1.38) at +1.35 eV. Within 1.5 eV of the Fermi level it is lowest (0.41) at −0.75 eV."]}, "run_times": {"this_property": ["Our DFT code, r²SCAN single point with density of states (8 atoms, 363 k-points, 2,000-point k-mesh for the density of states): 13 s on 16 vCPUs (AMD EPYC)."]}}